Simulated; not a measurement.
{"formula": "Li2IrO3", "space_group": "C2/m", "property": "the elastic constants, and the bulk, shear and Young's moduli", "method": {"name": "small strains, starting from the crystal as relaxed in rVV10", "program": "VASP 6.6.1", "run_in": "rVV10", "as_run": ["VASP strained the relaxed crystal, in rVV10."], "in_general": "The cell is strained slightly along each independent direction, its atoms are relaxed, and the elastic constants are read from the stresses, in the ground state's own method and magnetic order. The moduli are Hill's means for a dense polycrystal at 0 K. They say how a perfect crystal gives at first, and nothing of when it yields or breaks. Our DFT code, VASP or ABINIT gives the forces and stresses, and our own scripts fit the constants to them. Outside our DFT code they also relax the atoms, and they correct VASP's stress for its cutoff.", "caveats": ["The ground state's runs didn't search the filling of the open d or f shell, so a state of lower energy, perhaps with a gap, may have been missed."]}, "notes": ["VASP strained the relaxed crystal, in rVV10."], "caution": "Some of these results are doubtful; see the notes after them.", "values": {"bulk_modulus_in_GPa": null, "shear_modulus_in_GPa": null, "Young's_modulus_in_GPa": null}, "structure": {"cell": {"a": 5.09, "b": 9.076, "c": 5.147, "beta": 108.8}, "sites": [["Li", "2a", 0, 0, 0], ["Li", "2d", 0, 0.5, 0.5], ["Li", "4g", 0, 0.3411, 0], ["Ir", "4h", 0, 0.1691, 0.5], ["O", "4i", 0.2317, 0, 0.733], ["O", "8j", 0.2503, 0.1694, 0.2572]], "relaxed_in": "rVV10", "starting_structure": "a calculated one from the Open Quantum Materials Database"}, "notes_on_the_results": {"notes": ["Stiffness: a strain of about 2% moves atoms by up to 0.13 Å, which gains up to 10 meV per atom, so the crystal is unstable or nearly so, and there are no reliable elastic constants.", "A linear fit to the stresses all the same gives, in GPa, C₁₁ = 143, C₁₂ = 99.8, C₁₃ = 63.1, C₂₂ = 191, C₂₃ = 66.1, C₃₃ = 182, C₄₄ = 40.1, C₅₅ = 41.1, C₆₆ = −107, C₁₅ = 7.6, C₂₅ = −7.3, C₃₅ = 0.3, C₄₆ = −12.5 (atoms relaxed under strains of about 2%, x along a and y in the plane of a and b). By those the crystal would be mechanically unstable. These numbers may be far off, and don't count as results."]}, "run_times": {"this_calculation": ["The learned potential PET-OMat, finite-difference Hessian to precondition DFT's relaxation, 11 runs (12 atoms): 10 to 12 s each on 4 vCPUs (AMD EPYC), summing to 2.0 min.", "VASP, rVV10 relaxation in a fixed cell for the elastic constants, 11 runs (12 atoms, 1,584 k-points, spin-polarised): from 37 min (3 steps) to 6.0 h (10 steps) on 16 vCPUs, summing to 33 h.", "VASP, rVV10 single point for the elastic constants (12 atoms, 1,584 k-points, spin-polarised): 19 min on 16 vCPUs (AMD EPYC).", "Together these used 533 vCPU-hours."]}}